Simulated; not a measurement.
{"formula": "Sn2Sb2Te4S", "space_group": "P-3m1", "property": "Seebeck coefficient against doping and temperature", "of": {"carriers": "electrons"}, "method": {"name": "Boltzmann equation at a constant relaxation time, on HSE06's bands with spin–orbit coupling, as our own script fitted them to its levels and r²SCAN's", "program": "The DFT code and BoltzTraP2 26.3.1", "known_error": "In our tests on five undoped semimetals at 300 K, it had the wrong sign in two, and missed the measured coefficients by 8 to 79 μV/K, while it gave another, Fe₂VAl, a false gap of about 1 eV. In later tests with the DFT code on ScAs and WSi₂, whose bands overlap by over 1 eV, it had the right signs, and missed their small coefficients by up to 7 μV/K. In our tests on 16 doped crystals with gaps under 1 eV in r²SCAN, it missed 66 measured coefficients by 20 μV/K in the median, and nine in ten by under 70. Our checks add no k-points between the lines that a note describes, so a value can occasionally be off by several times what they show, above all where many bands cross near an edge, as in a supercell."}, "notes": ["The undoped values hang on the gap, and the coefficient above all on the assumption that electrons and holes have the same relaxation time. At 300 K they hold only for a perfect crystal, since a real one's defects can outnumber so few carriers.", "Each mass is that of one parabolic band with as many electrons and the same conductivity or Seebeck coefficient. Those are of the electrons alone, and count the undoped crystal's own among them.", "The values without an axis are for grains of all orientations side by side.", "While one sign of carrier conducts, the coefficient depends on how the relaxation time changes with energy, and not on its length. The second set of values has scattering in proportion to the density of states, which in doped crystals missed measurements by more, nearly always falling short, and sometimes had the wrong sign.", "The highest power factor is sought among the dopings of 10¹⁷ to 10²¹ per cm³ that give the coefficient the carriers' own sign, and leave the Fermi level within 0.5 eV of the gap.", "Doping only moves the Fermi level in the static crystal's bands, which is crude at 10²¹ per cm³. Phonon drag and polarons are left out, and whether the crystal can be so doped or so heated isn't calculated.", "The remaining notes are on the crystal's structure and ground state.", "Without spin–orbit coupling, a narrow gap in r²SCAN+rVV10 of a compound of Sb, Te, Hg or Tl can be too wide as well as too narrow.", "With spin–orbit coupling a gap in r²SCAN+rVV10 is usually too narrow, so it needn't be nearer the real one than the gap without."], "caution": "Some of these results are doubtful; see the notes after them.", "values": {"net_doping_per_cm3": [1e+18, 1e+19, 1e+20, 1e+21], "seebeck_coefficient_microvolt_per_K": {"300 K": [-210, -104, -88, null], "600 K": [-98, -222, -159, null], "900 K": [2, -163, -217, null]}, "seebeck_coefficient_with_scattering_by_density_of_states_microvolt_per_K": {"300 K": [-115, -7, 18, null], "600 K": [-25, -57, -1, null], "900 K": [3, -31, -22, null]}, "seebeck_coefficient_by_axis_microvolt_per_K": {"a": {"300 K": [-212, -106, -74, null], "600 K": [-112, -213, -143, -75], "900 K": [-15, -164, -202, -100]}, "c": {"300 K": [-182, -76, -200, null], "600 K": [28, -318, -251, null], "900 K": [null, null, null, null]}}, "conductivity_over_relaxation_time_1e18_per_ohm_m_s": {"300 K": [0.27, 1.8, 11, null], "600 K": [0.43, 1.5, 10, 76], "900 K": [1.6, 1.9, 9.5, null]}, "conductivity_over_relaxation_time_by_axis_1e18_per_ohm_m_s": {"a": {"300 K": [0.38, 2.5, 15, null], "600 K": [0.59, 2.1, 13, 85], "900 K": [2.0, 2.4, 12, 78]}, "c": {"300 K": [0.056, 0.27, 3.7, null], "600 K": [0.13, 0.35, 4.7, null], "900 K": [0.79, null, null, null]}}, "undoped_seebeck_coefficient_microvolt_per_K": {"300 K": -3, "600 K": 19, "900 K": 25}, "undoped_seebeck_coefficient_with_scattering_by_density_of_states_microvolt_per_K": {"300 K": null, "600 K": 19, "900 K": 8}, "undoped_seebeck_coefficient_by_axis_microvolt_per_K": {"a": {"300 K": -17, "600 K": -1, "900 K": 7}, "c": {"300 K": 122, "600 K": 171, "900 K": null}}, "undoped_conductivity_over_relaxation_time_1e18_per_ohm_m_s": {"300 K": 0.041, "600 K": 0.41, "900 K": 1.6}, "undoped_conductivity_over_relaxation_time_by_axis_1e18_per_ohm_m_s": {"a": {"300 K": 0.056, "600 K": 0.54, "900 K": 2.0}, "c": {"300 K": 0.013, "600 K": 0.14, "900 K": 0.81}}, "undoped_carriers_of_each_sign_per_cm3": {"300 K": 6.8e+16, "600 K": 1.2e+18, "900 K": 6.6e+18}, "fermi_level_above_the_conduction_band_bottom_eV": {"300 K": [0.02, 0.12, 0.28, null], "600 K": [-0.04, 0.07, 0.24, 0.5], "900 K": [-0.05, 0.0, 0.19, 0.47]}, "conductivity_mass_in_electron_masses": {"300 K": [0.1, 0.16, 0.26, null], "600 K": [0.17, 0.19, 0.27, 0.37], "900 K": [0.24, 0.25, 0.3, null]}, "seebeck_mass_in_electron_masses": {"300 K": [0.11, 0.18, 0.67, null], "600 K": [0.23, 0.3, 0.72, null], "900 K": [0.51, 0.54, 0.82, null]}, "highest_power_factor_over_relaxation_time_1e10_W_per_m_K2_s": {"300 K": null, "600 K": null, "900 K": null}, "doping_at_that_power_factor_per_cm3": {"300 K": null, "600 K": null, "900 K": null}, "seebeck_coefficient_at_that_power_factor_microvolt_per_K": {"300 K": null, "600 K": null, "900 K": null}, "with_a_coefficient_of_at_least_100_microvolt_per_K": {"highest_power_factor_over_relaxation_time_1e10_W_per_m_K2_s": {"300 K": 2.0, "600 K": null}, "doping_at_that_power_factor_per_cm3": {"300 K": 1e+19, "600 K": null}, "seebeck_coefficient_at_that_power_factor_microvolt_per_K": {"300 K": -101, "600 K": null}}, "gap_of_these_bands_eV": 0.11}, "structure": {"cell": {"a": 4.288, "c": 17.281}, "sites": [["Sn", "2d", "1/3", "2/3", 0.0904], ["Sb", "2c", 0, 0, 0.3161], ["Te", "2d", "1/3", "2/3", 0.4135], ["Te", "2d", "1/3", "2/3", 0.7998], ["S", "1a", 0, 0, 0]], "relaxed_in": "r²SCAN+rVV10", "starting_structure": "a calculated one, made by putting other elements into a structure from the Materials Project or the Crystallography Open Database and relaxing it with the learned potential PET-OMat"}, "ground_state": {"method": "r²SCAN+rVV10", "program": "dft", "energy_above_hull_meV_per_atom": 29, "magnetic_order": "none"}, "notes_on_the_results": {"notes": ["The bands are r²SCAN's, corrected by a fit to HSE06's own levels at 58 k-points. Near the edges the fit misses a point that is left out of it by about 21 meV, on average.", "The bands have a gap of 0.11 eV, against a gap of 0.01 eV in r²SCAN with spin–orbit coupling. A narrow gap or an overlap can change much with the method, and these results with it. HSE06 was made self-consistent on a thin k-mesh, which can widen a narrow gap by about 0.05 eV.", "The sums count the calculated bands' states within 1.2 eV of the band edges, with BoltzTraP2's limit on the Fermi function's argument (fd._FD_XMAX) set to 60. For the second set, our script finds the mean squared velocity at each energy in bins of 0.005 meV, on up to eight randomly shifted k-meshes.", "BoltzTraP2 interpolated the bands from 1,177 k-points that symmetry leaves distinct, and misses further points near the edges by about 2 meV. The crystal's lattice planes lie up to 17.3 Å apart, so each k-point near a band edge was put on a line of 16 across the zone, at right angles to those planes. As a check, the sums were repeated with lines of half as many, and with a Fourier series that is smoother from one line to the next, and on a coarser mesh of the interpolated bands, each time with other random shifts. That changes the given tables of Seebeck coefficients and conductivities by 5% or less, with a coefficient's size taken as at least 86 μV/K and at most 500. Any that it changes by over 5%, or doesn't give, is null, as is an axis's coefficient wherever its conductivity is. So is any mass or power factor that rests on one, or itself changes by over 10%, or whose best doping isn't settled.", "The undoped crystal's own electrons and holes change the coefficient by 10 μV/K or more up to 10¹⁹ per cm³ at 600 K and up to 10¹⁹ at 900 K, and the second set's often at heavier doping and lower temperature too. Those values, of which some even have their sign reversed, hang on the gap, and on giving electrons and holes the same relaxation time.", "A Seebeck coefficient is also null where the Fermi level would lie over 0.5 eV beyond the gap, which wasn't calculated."]}, "run_times": {"this_property": ["r²SCAN single point, 2 runs (9 atoms): 12 s (36 k-points) and 13 s (225 k-points) on 4 vCPUs (AMD EPYC).", "r²SCAN single point with band energies (9 atoms, 98 k-points, bands at 95 k-points): 10 s on 16 vCPUs (AMD EPYC).", "r²SCAN single point with band energies, 2 runs (9 atoms, 98 k-points): 8 s (bands at 4 k-points) and 15 s (bands at 42 k-points) on 4 vCPUs (AMD EPYC).", "r²SCAN+SOC single point with band energies, 5 runs (9 atoms, 98 k-points): from 10 s (bands at 4 k-points) to 33 s (bands at 77 k-points) on 16 vCPUs (AMD EPYC), summing to 91 s.", "Gaussian-process model of a hybrid's correction to the bands, 5 runs: 1 s each on 4 vCPUs (Intel Xeon), summing to 5 s.", "HSE06+SOC single point with band energies, 4 runs (9 atoms, 16 k-points, light settings): from 2.0 min (bands at 12 k-points) to 3.0 min (bands at 18 k-points) on 16 vCPUs (AMD EPYC), summing to 9.6 min.", "r²SCAN+SOC single point with band energies, 10 runs (9 atoms, 98 k-points): from 24 s (bands at 105 k-points) to 74 s (bands at 106 k-points) on 16 vCPUs (Intel Xeon), summing to 8.4 min.", "BoltzTraP2, band interpolation and Boltzmann transport, 4 runs (9 atoms, 9 bands): from 30 s (597 irreducible k-points) to 57 s (1,177 irreducible k-points) on 4 vCPUs (AMD EPYC), summing to 3.0 min.", "Together these used 5.5 vCPU-hours."]}}